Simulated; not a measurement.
{"formula": "NbVGe4", "space_group": "C2/m", "property": "Bader charges", "method": {"name": "r²SCAN, with Bader's analysis of the density", "program": "our DFT code", "known_error": "In our tests on over 100 crystals, our DFT code's and VASP's mean charges of an element differed by 0.01 e in the median, and by about 0.3 e at most, in perchlorates, where our DFT code's match a calculation with all the electrons."}, "notes": ["A Bader charge is not an oxidation state: in a salt it's usually smaller, and in an alloy it also counts how the atoms share the space.", "Our own script averages the atoms' charges, and gives any maximum of the density on a bond between two like atoms of a non-metal or metalloid to those atoms.", "Electrons between the atoms, as in an electride, count as an atom's unless the density has a maximum there."], "structure": {"cell": {"a": 8.993, "b": 3.328, "c": 6.649, "beta": 111.65}, "sites": [["Nb", "2a", 0, 0, 0], ["V", "2c", 0, 0, 0.5], ["Ge", "4i", 0.3379, 0, 0.1783], ["Ge", "4i", 0.3387, 0, 0.6607]], "relaxed_in": "r²SCAN", "starting_structure": "a calculated one from the Alexandria database"}, "values": {"mean_charges_e": {"Nb": 0.95, "V": 0.94, "Ge": -0.47}, "mean_basin_volumes_Å3": {"Nb": 14.4, "V": 10.9, "Ge": 16.8}}, "ground_state": {"method": "r²SCAN", "program": "our DFT code", "energy_above_hull_meV_per_atom": 127, "magnetic_order": "none"}, "run_times": {"this_property": ["Our DFT code, r²SCAN single point with Bader charges (6 atoms, 972 k-points): 22 s on 4 vCPUs (AMD EPYC)."]}}